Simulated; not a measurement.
{"formula": "DyWO4Cl", "space_group": "C2/m", "property": "electronic permittivity and Born charges", "method": {"name": "HSE06 perturbation theory, with the ions held, on the structure from r²SCAN", "program": "our DFT code", "known_error": "In our tests of HSE06 on 19 crystals without moments, the electronic permittivity was typically 2% from the measured one, and at worst 35% too low, but no tested crystal had 4f in the core."}, "notes": ["The indices and the reflectance, at normal incidence, hold well below the gap and above the vibrations, and the polarisability is by Clausius and Mossotti's relation. A single permittivity is a mean over directions, and the single index and the reflectance follow from the mean electronic permittivity. The principal indices are listed lowest first, and the birefringence is their spread.", "Tensors have x along a and y in the plane of a and b, and a Born tensor is that of the atom at its site's listed position, with a row for each direction of the field. An element's sites are numbered in the structure's order.", "The structure's stability wasn't tested in HSE06.", "The values leave out spin–orbit coupling.", "The remaining notes are on the crystal's structure and ground state.", "Dy is calculated as trivalent, with its 4f electrons held in the core, so their moment and levels are left out. Its PAW file is pslibrary's, regenerated with an added f projector that was set by agreement with VASP.", "The gap in r²SCAN is usually too narrow, but the 4f levels that are left out, above all Pr's and Tb's, can really lie inside a wide gap, and make the real one narrower still.", "The ground state's values with spin–orbit coupling are our DFT code's without it, plus the changes that VASP finds in r²SCAN, since our DFT code can't add it with our PAW files that hold 4f electrons in the core."], "structure": {"cell": {"a": 10.259, "b": 7.243, "c": 6.844, "beta": 107.53}, "sites": [["Dy", "4i", 0.2231, 0, 0.1132], ["W", "4i", 0.3631, 0, 0.733], ["O", "4i", 0.2968, 0, 0.4648], ["O", "4i", 0.4564, 0, 0.1948], ["O", "8j", 0.2005, 0.3095, 0.1552], ["Cl", "4i", 0.0095, 0, 0.7644]], "relaxed_in": "r²SCAN", "starting_structure": "a calculated one from the Materials Project"}, "values": {"electronic_permittivity": 3.23, "refractive_index": 1.8, "principal_refractive_indices": [1.741, 1.814, 1.838], "birefringence": 0.097, "reflectance_below_the_gap": 0.081, "electronic_polarisability_Å3_per_formula_unit": 12.3, "electronic_permittivity_tensor": [[3.35, 0, 0.04], [0, 3.03, 0], [0.04, 0, 3.31]], "born_charges_e": [{"site": "Dy", "mean": 4.44, "tensor": [[4.73, 0, 0.08], [0, 4.2, 0], [0.08, 0, 4.4]]}, {"site": "W", "mean": 4.46, "tensor": [[4.53, 0, 0.15], [0, 4.07, 0], [-0.03, 0, 4.77]]}, {"site": "O1", "mean": -1.85, "tensor": [[-0.76, 0, -0.27], [0, -0.72, 0], [-0.26, 0, -4.08]]}, {"site": "O2", "mean": -1.89, "tensor": [[-3.74, 0, -0.91], [0, -0.73, 0], [-0.71, 0, -1.21]]}, {"site": "O3", "mean": -1.99, "tensor": [[-1.58, 0.84, 0.57], [0.84, -3.03, -0.78], [0.6, -0.56, -1.35]]}, {"site": "Cl", "mean": -1.18, "tensor": [[-1.6, 0, -0.18], [0, -0.76, 0], [-0.29, 0, -1.18]]}]}, "ground_state": {"method": "r²SCAN", "program": "our DFT code", "energy_above_hull_meV_per_atom": 0, "magnetic_order_without_4f_moments": "none"}, "run_times": {"this_property": ["Our DFT code, HSE06 single point (14 atoms, 12 k-points): 26 s on 16 vCPUs (AMD EPYC).", "Our DFT code, HSE06 DFPT permittivity and Born charges with their ground state (14 atoms, 12 k-points): 2.1 min on 16 vCPUs (AMD EPYC).", "Together these used 41 vCPU-minutes."]}}